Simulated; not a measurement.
{"formula": "Na2Cd(SO4)2", "space_group": "C2/c", "property": "infrared spectrum", "method": {"name": "r²SCAN, from the harmonic vibrations at Γ and the Born charges", "program": "dft", "known_error": "In our tests of r²SCAN on 200 measured infrared and Raman lines of 41 crystals, half of the frequencies were within 1.6% and nine in ten within 7%, soft ones worst, but no intensity was compared with a measurement."}, "notes": ["By symmetry, the optical modes are 19Ag + 20Bg, seen in Raman spectra alone; and 18Au + 18Bu, seen in infrared spectra alone.", "Only a few kinds of bond are examined in naming a mode's motion, so it may also stretch others.", "The lines are at their harmonic, transverse frequencies. Stability away from Γ wasn't calculated. Intensities are areas, averaged over directions and for a mole of the formula as it's written. A relative one has the largest as 100, and is null where symmetry forbids the line. Brackets give the direction of the field that is absorbed. Only the main shares of the kinetic energy are given.", "The remaining notes are on the crystal's structure and ground state.", "The gap in r²SCAN is typically 20 to 30% too narrow, by our tests."], "caution": "Some of these results are doubtful; see the notes after them.", "structure": {"cell": {"a": 10.005, "b": 8.211, "c": 8.606, "beta": 113.86}, "sites": [["Na", "8f", 0.1379, 0.0551, 0.436], ["Cd", "4e", 0, 0.5657, 0.25], ["S", "8f", 0.1895, 0.2866, 0.1883], ["O", "8f", 0.1157, 0.1283, 0.1336], ["O", "8f", 0.1363, 0.4106, 0.0524], ["O", "8f", 0.1497, 0.2288, 0.7527], ["O", "8f", 0.1587, 0.3461, 0.3348]], "relaxed_in": "r²SCAN", "starting_structure": "a measured one from the Crystallography Open Database"}, "values": {"infrared_active_lines": 36, "strongest_line_cm-1": 1103, "its_intensity_km_per_mol": 1718, "total_intensity_km_per_mol": 6543, "highest_polar_longitudinal_frequency_cm-1": 1215, "lines": [{"frequency_cm-1": 36, "symmetry": "Bg", "relative_intensity": null, "raman_active": true, "kinetic_energy": "Cd 68%, O 23%"}, {"frequency_cm-1": 44, "symmetry": "Bu (⊥ b)", "relative_intensity": 1, "raman_active": false, "kinetic_energy": "O 53%, Na 40%"}, {"frequency_cm-1": 68, "symmetry": "Ag", "relative_intensity": null, "raman_active": true, "kinetic_energy": "O 68%, Na 16%"}, {"frequency_cm-1": 77, "symmetry": "Bg", "relative_intensity": null, "raman_active": true, "kinetic_energy": "O 37%, Na 35%, S 17%"}, {"frequency_cm-1": 80, "symmetry": "Bu (⊥ b)", "relative_intensity": 4, "raman_active": false, "kinetic_energy": "Cd 53%, O 31%"}, {"frequency_cm-1": 82, "symmetry": "Ag", "relative_intensity": null, "raman_active": true, "kinetic_energy": "O 34%, Na 30%, Cd 28%"}, {"frequency_cm-1": 87, "symmetry": "Ag", "relative_intensity": null, "raman_active": true, "kinetic_energy": "O 41%, Cd 31%, S 16%"}, {"frequency_cm-1": 95, "symmetry": "Bg", "relative_intensity": null, "raman_active": true, "kinetic_energy": "Cd 70%, O 17%"}, {"frequency_cm-1": 96, "symmetry": "Au (∥ b)", "relative_intensity": 0, "raman_active": false, "kinetic_energy": "Na 38%, O 35%"}, {"frequency_cm-1": 98, "symmetry": "Bu (⊥ b)", "relative_intensity": 4, "raman_active": false, "kinetic_energy": "Cd 47%, O 42%"}, {"frequency_cm-1": 112, "symmetry": "Au (∥ b)", "relative_intensity": 0, "raman_active": false, "kinetic_energy": "O 75%", "motion": "turns SO₄ groups"}, {"frequency_cm-1": 119, "symmetry": "Bg", "relative_intensity": null, "raman_active": true, "kinetic_energy": "O 68%, Cd 16%"}, {"frequency_cm-1": 123, "symmetry": "Au (∥ b)", "relative_intensity": 0, "raman_active": false, "kinetic_energy": "O 67%, Na 27%", "motion": "turns SO₄ groups"}, {"frequency_cm-1": 124, "symmetry": "Ag", "relative_intensity": null, "raman_active": true, "kinetic_energy": "O 50%, S 26%, Na 19%", "motion": "shifts SO₄ groups"}, {"frequency_cm-1": 125, "symmetry": "Au (∥ b)", "relative_intensity": 0, "raman_active": false, "kinetic_energy": "O 54%, S 21%, Na 21%", "motion": "shifts SO₄ groups"}, {"frequency_cm-1": 129, "symmetry": "Bu (⊥ b)", "relative_intensity": 4, "raman_active": false, "kinetic_energy": "O 49%, Na 44%"}, {"frequency_cm-1": 132, "symmetry": "Bg", "relative_intensity": null, "raman_active": true, "kinetic_energy": "O 58%, Na 28%"}, {"frequency_cm-1": 143, "symmetry": "Bg", "relative_intensity": null, "raman_active": true, "kinetic_energy": "O 63%, S 18%, Na 15%"}, {"frequency_cm-1": 150, "symmetry": "Au (∥ b)", "relative_intensity": 6, "raman_active": false, "kinetic_energy": "Na 53%, O 27%"}, {"frequency_cm-1": 151, "symmetry": "Ag", "relative_intensity": null, "raman_active": true, "kinetic_energy": "O 52%, Na 46%"}, {"frequency_cm-1": 155, "symmetry": "Bg", "relative_intensity": null, "raman_active": true, "kinetic_energy": "Na 55%, O 36%"}, {"frequency_cm-1": 157, "symmetry": "Bu (⊥ b)", "relative_intensity": 0, "raman_active": false, "kinetic_energy": "O 66%, Na 22%"}, {"frequency_cm-1": 161, "symmetry": "Au (∥ b)", "relative_intensity": 0, "raman_active": false, "kinetic_energy": "O 89%", "motion": "turns SO₄ groups"}, {"frequency_cm-1": 161, "symmetry": "Ag", "relative_intensity": null, "raman_active": true, "kinetic_energy": "O 67%, Na 21%"}, {"frequency_cm-1": 169, "symmetry": "Bu (⊥ b)", "relative_intensity": 5, "raman_active": false, "kinetic_energy": "O 45%, Na 45%"}, {"frequency_cm-1": 171, "symmetry": "Bg", "relative_intensity": null, "raman_active": true, "kinetic_energy": "O 75%"}, {"frequency_cm-1": 179, "symmetry": "Ag", "relative_intensity": null, "raman_active": true, "kinetic_energy": "O 78%", "motion": "turns SO₄ groups"}, {"frequency_cm-1": 180, "symmetry": "Bu (⊥ b)", "relative_intensity": 6, "raman_active": false, "kinetic_energy": "Na 64%, O 30%"}, {"frequency_cm-1": 197, "symmetry": "Bg", "relative_intensity": null, "raman_active": true, "kinetic_energy": "Na 87%"}, {"frequency_cm-1": 208, "symmetry": "Ag", "relative_intensity": null, "raman_active": true, "kinetic_energy": "Na 78%, O 21%"}, {"frequency_cm-1": 215, "symmetry": "Au (∥ b)", "relative_intensity": 7, "raman_active": false, "kinetic_energy": "O 44%, Na 38%"}, {"frequency_cm-1": 223, "symmetry": "Au (∥ b)", "relative_intensity": 2, "raman_active": false, "kinetic_energy": "Na 88%"}, {"frequency_cm-1": 225, "symmetry": "Ag", "relative_intensity": null, "raman_active": true, "kinetic_energy": "Na 65%, O 24%"}, {"frequency_cm-1": 226, "symmetry": "Bu (⊥ b)", "relative_intensity": 5, "raman_active": false, "kinetic_energy": "O 45%, Na 41%"}, {"frequency_cm-1": 226, "symmetry": "Bg", "relative_intensity": null, "raman_active": true, "kinetic_energy": "Na 47%, O 42%"}, {"frequency_cm-1": 251, "symmetry": "Bg", "relative_intensity": null, "raman_active": true, "kinetic_energy": "O 71%", "motion": "stretches Cd–O"}, {"frequency_cm-1": 255, "symmetry": "Bu (⊥ b)", "relative_intensity": 8, "raman_active": false, "kinetic_energy": "O 70%, Cd 17%", "motion": "stretches Cd–O"}, {"frequency_cm-1": 277, "symmetry": "Ag", "relative_intensity": null, "raman_active": true, "kinetic_energy": "O 65%, Cd 17%", "motion": "stretches Cd–O"}, {"frequency_cm-1": 282, "symmetry": "Au (∥ b)", "relative_intensity": 3, "raman_active": false, "kinetic_energy": "O 68%", "motion": "stretches Cd–O"}, {"frequency_cm-1": 436, "symmetry": "Bg", "relative_intensity": null, "raman_active": true, "kinetic_energy": "O 100%", "motion": "bends SO₄ groups"}, {"frequency_cm-1": 439, "symmetry": "Bu (⊥ b)", "relative_intensity": 0, "raman_active": false, "kinetic_energy": "O 99%", "motion": "bends SO₄ groups"}, {"frequency_cm-1": 448, "symmetry": "Ag", "relative_intensity": null, "raman_active": true, "kinetic_energy": "O 99%", "motion": "bends SO₄ groups"}, {"frequency_cm-1": 453, "symmetry": "Bg", "relative_intensity": null, "raman_active": true, "kinetic_energy": "O 99%", "motion": "bends SO₄ groups"}, {"frequency_cm-1": 454, "symmetry": "Au (∥ b)", "relative_intensity": 0, "raman_active": false, "kinetic_energy": "O 98%", "motion": "bends SO₄ groups"}, {"frequency_cm-1": 458, "symmetry": "Bu (⊥ b)", "relative_intensity": 0, "raman_active": false, "kinetic_energy": "O 99%", "motion": "bends SO₄ groups"}, {"frequency_cm-1": 475, "symmetry": "Ag", "relative_intensity": null, "raman_active": true, "kinetic_energy": "O 98%", "motion": "bends SO₄ groups"}, {"frequency_cm-1": 477, "symmetry": "Au (∥ b)", "relative_intensity": 0, "raman_active": false, "kinetic_energy": "O 100%", "motion": "bends SO₄ groups"}, {"frequency_cm-1": 590, "symmetry": "Bu (⊥ b)", "relative_intensity": 8, "raman_active": false, "kinetic_energy": "O 77%, S 23%", "motion": "bends SO₄ groups"}, {"frequency_cm-1": 594, "symmetry": "Au (∥ b)", "relative_intensity": 3, "raman_active": false, "kinetic_energy": "O 76%, S 23%", "motion": "bends SO₄ groups"}, {"frequency_cm-1": 604, "symmetry": "Ag", "relative_intensity": null, "raman_active": true, "kinetic_energy": "O 79%, S 21%", "motion": "bends SO₄ groups"}, {"frequency_cm-1": 609, "symmetry": "Bg", "relative_intensity": null, "raman_active": true, "kinetic_energy": "O 80%, S 20%", "motion": "bends SO₄ groups"}, {"frequency_cm-1": 614, "symmetry": "Bu (⊥ b)", "relative_intensity": 8, "raman_active": false, "kinetic_energy": "O 77%, S 23%", "motion": "bends SO₄ groups"}, {"frequency_cm-1": 618, "symmetry": "Ag", "relative_intensity": null, "raman_active": true, "kinetic_energy": "O 79%, S 21%", "motion": "bends SO₄ groups"}, {"frequency_cm-1": 618, "symmetry": "Bg", "relative_intensity": null, "raman_active": true, "kinetic_energy": "O 80%, S 20%", "motion": "bends SO₄ groups"}, {"frequency_cm-1": 619, "symmetry": "Au (∥ b)", "relative_intensity": 6, "raman_active": false, "kinetic_energy": "O 77%, S 23%", "motion": "bends SO₄ groups"}, {"frequency_cm-1": 630, "symmetry": "Ag", "relative_intensity": null, "raman_active": true, "kinetic_energy": "O 77%, S 23%", "motion": "bends SO₄ groups"}, {"frequency_cm-1": 632, "symmetry": "Au (∥ b)", "relative_intensity": 2, "raman_active": false, "kinetic_energy": "O 78%, S 21%", "motion": "bends SO₄ groups"}, {"frequency_cm-1": 632, "symmetry": "Bu (⊥ b)", "relative_intensity": 0, "raman_active": false, "kinetic_energy": "O 80%, S 20%", "motion": "bends SO₄ groups"}, {"frequency_cm-1": 635, "symmetry": "Bg", "relative_intensity": null, "raman_active": true, "kinetic_energy": "O 78%, S 21%", "motion": "bends SO₄ groups"}, {"frequency_cm-1": 983, "symmetry": "Au (∥ b)", "relative_intensity": 0, "raman_active": false, "kinetic_energy": "O 99%", "motion": "stretches S–O symmetrically"}, {"frequency_cm-1": 983, "symmetry": "Bg", "relative_intensity": null, "raman_active": true, "kinetic_energy": "O 99%", "motion": "stretches S–O symmetrically"}, {"frequency_cm-1": 985, "symmetry": "Bu (⊥ b)", "relative_intensity": 3, "raman_active": false, "kinetic_energy": "O 98%", "motion": "stretches S–O symmetrically"}, {"frequency_cm-1": 991, "symmetry": "Ag", "relative_intensity": null, "raman_active": true, "kinetic_energy": "O 99%", "motion": "stretches S–O symmetrically"}, {"frequency_cm-1": 1049, "symmetry": "Bu (⊥ b)", "relative_intensity": 96, "raman_active": false, "kinetic_energy": "O 58%, S 42%", "motion": "stretches S–O antisymmetrically"}, {"frequency_cm-1": 1078, "symmetry": "Bg", "relative_intensity": null, "raman_active": true, "kinetic_energy": "O 56%, S 44%", "motion": "stretches S–O antisymmetrically"}, {"frequency_cm-1": 1078, "symmetry": "Au (∥ b)", "relative_intensity": 31, "raman_active": false, "kinetic_energy": "O 58%, S 42%", "motion": "stretches S–O antisymmetrically"}, {"frequency_cm-1": 1082, "symmetry": "Ag", "relative_intensity": null, "raman_active": true, "kinetic_energy": "O 56%, S 44%", "motion": "stretches S–O antisymmetrically"}, {"frequency_cm-1": 1099, "symmetry": "Ag", "relative_intensity": null, "raman_active": true, "kinetic_energy": "O 56%, S 44%", "motion": "stretches S–O antisymmetrically"}, {"frequency_cm-1": 1103, "symmetry": "Bu (⊥ b)", "relative_intensity": 100, "raman_active": false, "kinetic_energy": "O 55%, S 45%", "motion": "stretches S–O antisymmetrically"}, {"frequency_cm-1": 1137, "symmetry": "Au (∥ b)", "relative_intensity": 59, "raman_active": false, "kinetic_energy": "O 56%, S 44%", "motion": "stretches S–O antisymmetrically"}, {"frequency_cm-1": 1144, "symmetry": "Bg", "relative_intensity": null, "raman_active": true, "kinetic_energy": "O 56%, S 44%", "motion": "stretches S–O antisymmetrically"}, {"frequency_cm-1": 1146, "symmetry": "Au (∥ b)", "relative_intensity": 4, "raman_active": false, "kinetic_energy": "O 57%, S 43%", "motion": "stretches S–O antisymmetrically"}, {"frequency_cm-1": 1155, "symmetry": "Bu (⊥ b)", "relative_intensity": 3, "raman_active": false, "kinetic_energy": "O 54%, S 46%", "motion": "stretches S–O antisymmetrically"}, {"frequency_cm-1": 1159, "symmetry": "Ag", "relative_intensity": null, "raman_active": true, "kinetic_energy": "O 57%, S 43%", "motion": "stretches S–O antisymmetrically"}, {"frequency_cm-1": 1163, "symmetry": "Bg", "relative_intensity": null, "raman_active": true, "kinetic_energy": "O 55%, S 45%", "motion": "stretches S–O antisymmetrically"}]}, "ground_state": {"method": "r²SCAN", "program": "dft", "energy_above_hull_meV_per_atom": 0, "magnetic_order": "none"}, "notes_on_the_results": {"notes": ["The second strongest line, at 1049 cm⁻¹, is 96% as strong as the strongest, so a small error could make them change places.", "The Born charges, as means over directions and each element's atoms, are 1.13 for Na, 2.56 for Cd, 3.48 for S and −1.47 for O. A line's dipole needn't follow from the mean Born charges, since their principal values run from −2.61 to −0.93 for O."]}, "run_times": {"this_property": ["r²SCAN DFPT Γ-point phonons, permittivity and Born charges with their ground state (26 atoms, 32 k-points, further k-points of its own for the field's response): 55 s on 16 vCPUs (AMD EPYC)."]}}